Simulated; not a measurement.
{"formula": "CaSn(BO3)2", "space_group": "R-3", "property": "point defect", "of": {"defect": "Ca on Sn's site"}, "method": {"name": "r²SCAN supercell at one k-point, searched from several starting structures in PBEsol, corrected for its size, and set against HSE06's band edges", "program": "VASP 6.6.1, with our DFT code for the band edges and the permittivity, and pydefect 0.10.1 for the correction", "known_error": "This sort of defect wasn't checked systematically, but donors' levels deeper than 0.1 eV were 0.4 eV from measured ones on average, and anion vacancies' 0.6 eV, and localised holes were up to 0.8 eV too deep; formation energies were 0.5 eV off for Schottky and Frenkel pairs, nearly all in halides, and a like calculation of neutral oxygen vacancies was 0.8 eV off."}, "notes": ["Charges from +2 to −2 were calculated, in a supercell of 80 atoms whose images lie 9.7 Å apart. There, at one mean-value k-point, away from Γ, VASP relaxed 17 defect structures with PBEsol, and then, with r²SCAN, the best at each charge that the defect held. A relaxation stops, often at its first step in the second functional, once it is predicted to gain under 4 meV more in the first or 8 meV in the second, and that gain is counted. One that runs out of steps may have up to 50 meV left. The size correction (after Kumagai and Oba) uses a static permittivity of 7.6 to 9.0 by axis.", "The remaining notes are on the crystal's structure and ground state.", "The gap in r²SCAN is typically 20 to 30% too narrow, by our tests."], "caution": "Some of these results are doubtful; see the notes after them.", "values": {"host_band_gap_eV": 5.88, "stable_charges": [0, -1, -2], "further_charges_may_be_stable": true, "transition_levels": [{"charges": "0/-1", "above_valence_band_eV": null, "below_conduction_band_eV": null}, {"charges": "-1/-2", "above_valence_band_eV": 2.52, "below_conduction_band_eV": 3.36, "kind": "hole localised at the defect"}], "formation_energy_with_fermi_level_at_valence_band_top_eV": {"0": null, "-1": 5.17, "-2": 7.69}, "formation_energy_with_fermi_level_in_mid_gap_eV": 1.81, "growth_for_these_energies": {"favours_the_defect": "most", "chemical_potentials_from_elements_at_0_K_eV": {"Ca": -5.91, "Sn": -3.53}, "in_equilibrium_with": ["O₂ gas at 1000 K and 1 bar", "solid Ca₂B₂O₅ from the Materials Project"]}, "opposite_growth": {"chemical_potentials_from_elements_at_0_K_eV": {"Ca": -5.07, "Sn": -0.08}, "in_equilibrium_with": ["solid SnO₂ from the Materials Project", "solid Ca₂B₆O₁₁ from the Materials Project", "solid Sn₃B₄O₉ from OQMD"], "adds_to_formation_energy_eV": 2.61}, "unpaired_electrons": {"-1": 1, "-2": 0}, "capture_of_a_carrier": {"charge_before": -1, "captures": "electron", "zero_phonon_line_eV": 3.36, "relaxation_energy_eV": 1.25, "mean_phonon_energy_meV": 91, "huang_rhys_factor": 13.7, "classical_barrier_to_nonradiative_capture_eV": 0.88, "emission_peak_if_radiative_eV": 2.1, "emission_width_at_300_K_eV": 0.82}}, "structure": {"cell": {"a": 4.868, "c": 16.104}, "sites": [["Ca", "3a", 0, 0, 0], ["Sn", "3b", 0, 0, 0.5], ["B", "6c", 0, 0, 0.2396], ["O", "18f", 0.0292, 0.7331, 0.2419]], "relaxed_in": "r²SCAN", "starting_structure": "a measured one from the Crystallography Open Database"}, "ground_state": {"method": "r²SCAN", "program": "our DFT code", "energy_above_hull_meV_per_atom": 0, "magnetic_order": "none"}, "notes_on_the_results": {"notes": ["Aligned by the mean electrostatic potential, HSE06's valence-band top lies 0.85 eV below r²SCAN's, and its conduction-band bottom 0.27 eV above r²SCAN's, whose gap is 4.75 eV with the supercell's settings. These values leave out spin–orbit coupling, which hardly changes the ground state's gap. Unless it is said below, a deep level stays put while those edges move, so its depth changes by that edge's shift.", "The level (0/−1) isn't given: a further hole may well be held like the one before it, but this method can't show how deeply. At the level (−1/−2) the hole is localised on a single O (one with 1 B and 2 Ca neighbours). Its energy is taken from the orbital that it empties, in the distorted cell with that orbital filled, since r²SCAN would spread it out, and moves with the valence-band top from r²SCAN to HSE06. It isn't known whether the defect can turn positive.", "At a charge of −2, it has 6 O at 2.29 Å, where Sn had 6 O at 2.06 Å. At a charge of −1 the defect has the localised hole. 69% of its orbital is on one O, with 19% on another O nearby. The first O's bond to B, of 1.33 Å, lengthens by 0.04 Å, and its 2 bonds to Ca, of 2.23 to 2.29 Å, lengthen by between 0.14 and 0.16 Å.", "At a charge of −1 the defect can capture an electron from the conduction-band bottom, which frees 3.36 eV. The atoms then move, by 2.1 amu^½ Å in mass-weighted distance, and give 1.25 eV to phonons, so the emission peaks at 2.10 eV. Of that relaxation, 0.39 eV is the correction for the cell's size, mostly for the ions' polarisation beyond it. The motion and its forces are only those within the cell. By the forces that set off that motion, the phonons' mean energy is 91 meV, and so the Huang–Rhys factor is 14. That makes the band 0.80 eV wide at half its height in the cold, and 0.82 eV at 300 K. The two states' parabolas cross 0.88 eV up, which is the classical barrier to capture without light. Any error in HSE06's gap passes into these energies. Stiff modes rule the phonons' mean energy, so the Huang–Rhys factor is a lower bound. The electron is taken from its band's edge, though by this method it first traps itself in this crystal, by 0.70 eV, which would lower the zero-phonon line by as much. In our tests in GaN, this method's emission peaks were 0.15 to 0.9 eV too low.", "These further numbers aren't settled. States at a charge of +1 and 0 aren't counted, since this method can't put a further, loosely held hole on the same footing as the trapped first one. If they are counted, then by r²SCAN's own states, at +2, +1, 0, −1 and −2, without the trapped one, (+1/0) lies 0.02 eV above the valence-band top, and (0/−1) lies 0.58 eV above the valence-band top. A carrier in a wide orbital is counted from its band edge there, and moves with it from r²SCAN to HSE06. The energy of so spread a hole depends on the cell. At its one k-point, the perfect crystal's highest filled level lies 0.05 eV below the valence-band top.", "By this method a hole also traps itself in the perfect crystal, by 0.75 eV, so no more than the rest of its depth binds it to the defect.", "These numbers aren't settled, and are only for information. With the Fermi level at the valence-band top, the formation energy came out at 4.92 eV or less at a charge of 0. A bound isn't a run's energy, but that of the next charge with a weakly bound carrier added.", "O₂ is taken as no richer than at 1000 K and 1 bar, and all else is at 0 K. With the Fermi level less than 2.04 eV below the conduction-band bottom its energy is below zero, so it would form until it had pushed the Fermi level back.", "Only the nearest neighbours are listed, so longer bonds may be left out. HSE06 often makes so wide a gap too narrow, by a few tenths of an eV or, in the widest, by over 2 eV, so levels may lie further from one edge or both than is given, and one just inside the true gap may be missed. The edges' error also passes into the formation energies of charged states, and of those with a shallow or localised carrier."]}, "run_times": {"this_property": ["Our DFT code, r²SCAN single point (10 atoms, 98 k-points): 6 s on 4 vCPUs (AMD EPYC).", "Our DFT code, HSE06 single point (10 atoms, 4×4×4 k-mesh): 11 s on 16 vCPUs (AMD EPYC).", "Our DFT code, r²SCAN single point with band energies (10 atoms, 196 k-points, bands at 4 k-points): 8 s on 4 vCPUs (AMD EPYC).", "Our DFT code, r²SCAN DFPT Γ-point phonons, permittivity and Born charges with their ground state (10 atoms, 98 k-points, further k-points of its own for the field's response): 12 s on 16 vCPUs (AMD EPYC).", "pydefect, finite-size charge corrections, 22 runs: 2 to 4 s each on 4 vCPUs (Intel Xeon), summing to 56 s.", "Its runs, timed or not, include those on the perfect crystal, and any on an element, but not those behind its hull of competing phases."]}}